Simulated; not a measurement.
{"formula": "Sr2Al3Ge", "space_group": "R-3m", "property": "orbital make-up of the electronic states", "method": {"name": "r²SCAN, with Löwdin's projections of the states", "program": "our DFT code", "known_error": "In our tests on 61 crystals, our DFT code and VASP agreed within 0.05 eV on a centre and 1 point on a share nine times in ten, but another choice of orbitals often changes a share by 10 to 60% of itself, and typically moves a centre by 0.1 eV, or by 0.3 for an early metal's d and 0.7 for a metal's p."}, "notes": ["Our DFT code projects the states on free atoms' orbitals, made orthogonal by Löwdin's method, and our own script averages over energy, so counts and shares are approximate.", "A shell's centre is the mean energy of the middle 80% of its filled states, over all its element's atoms, and its marks are the means around their 10% and 90% points. Its count includes its share of the bonds, so a formally empty shell has one too.", "Energies are from the Fermi level, and states are counted down to −17 eV. A shell may have gaps between its marks, so its centre is a mean and needn't be a level. Weight in a distant band can pull a mark far out, and the centre too.", "Densities of states are of both spins, and are converged to about 5%, except beside narrow peaks and in dips. Those at the Fermi level are averaged over about 0.1 eV, so beside a steep edge they take in its tail.", "The rest of the states lies in shells that aren't named, such as most elements' outer s, or in no orbital, as between the atoms. Most metals' empty p shells aren't projected on, so their neighbours' counts and shares take in part of that weight.", "The empty d shell of Sr is projected on for the shares, and not for the counts.", "The d shell of Sr is wide enough to take in part of the neighbours' states, so its weight at the Fermi level can be too high."], "values": {"filled_shells": {"Al 3p": {"electrons_per_atom": 2.4, "centre_eV": -2.84, "lower_mark_eV": -7.3, "upper_mark_eV": -0.7}, "Ge 4s": {"electrons_per_atom": 1.5, "centre_eV": -8.15, "lower_mark_eV": -9.7, "upper_mark_eV": -3.6}, "Ge 4p": {"electrons_per_atom": 3.3, "centre_eV": -2.47, "lower_mark_eV": -5.7, "upper_mark_eV": -0.7}}, "states_at_the_fermi_level_per_eV_per_atom": 0.41, "mean_states_per_eV_per_atom_in_ranges_from_the_fermi_level": {"−1.5 to 0 eV": 0.43, "−0.3 to 0 eV": 0.34, "0 to 0.3 eV": 0.39, "0 to 1.5 eV": 0.39}, "shares_at_the_fermi_level_percent": {"Al 3p": 43, "Sr 4d": 29, "Ge 4p": 12, "Ge 4s": 1, "the rest": 16}, "states_at_the_fermi_level_per_eV_per_atom_of_its_element": {"Sr 4d": 0.36, "Al 3p": 0.35, "Ge 4s": 0.017, "Ge 4p": 0.29}}, "structure": {"cell": {"a": 5.677, "c": 14.774}, "sites": [["Sr", "6c", 0, 0, 0.3745], ["Al", "9d", 0.5, 0, 0.5], ["Ge", "3a", 0, 0, 0]], "relaxed_in": "r²SCAN", "starting_structure": "a calculated one from the Alexandria database"}, "ground_state": {"method": "r²SCAN", "program": "our DFT code", "energy_above_hull_meV_per_atom": 109, "magnetic_order": "none"}, "notes_on_the_results": {"notes": ["Within 1.5 eV of the Fermi level the density of states, per eV and atom and averaged over about 0.1 eV, is highest (0.58) at the lower end of that range. Within 1.5 eV of the Fermi level it is lowest (0.29) at −0.25 eV.", "The remaining notes are on the crystal's structure and ground state.", "Another structure of this formula, one from Alexandria in space group Pmm2, lies 80 meV per atom below the crystal."]}, "run_times": {"this_property": ["Our DFT code, r²SCAN single point with density of states, 2 runs (6 atoms, 8×8×8 k-mesh, 14×14×14 k-mesh for the density of states): 9 s each on 16 vCPUs (Intel Xeon).", "Of these, the runs added for the analysis of the shells (methods run: r²SCAN) used 2.4 vCPU-minutes.", "Of these, the runs added for the analysis of the Fermi level (methods run: r²SCAN) used 2.4 vCPU-minutes.", "A calculation may also rest on runs that weren't added for it."]}}